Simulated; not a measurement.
{"formula": "ZrCo6Ge6", "space_group": "Immm", "property": "orbital make-up of the electronic states", "method": {"name": "r²SCAN, with Löwdin's projections of the states", "program": "our DFT code", "known_error": "In our tests on 61 crystals, our DFT code and VASP agreed within 0.05 eV on a centre and 1 point on a share nine times in ten, but another choice of orbitals often changes a share by 10 to 60% of itself, and typically moves a centre by 0.1 eV, or by 0.3 for an early metal's d and 0.7 for a metal's p."}, "notes": ["Our DFT code projects the states on free atoms' orbitals, made orthogonal by Löwdin's method, and our own script averages over energy, so counts and shares are approximate.", "A shell's centre is the mean energy of the middle 80% of its filled states, over all its element's atoms, and its marks are the means around their 10% and 90% points. Its count includes its share of the bonds, so a formally empty shell has one too.", "Energies are from the Fermi level, and states are counted down to −12 eV, or −17 for Zr 4d, Ge 4s and Ge 4p. A shell may have gaps between its marks, so its centre is a mean and needn't be a level. Weight in a distant band can pull a mark far out, and the centre too.", "Densities of states are of both spins, and are converged to about 5%, except beside narrow peaks and in dips. Those at the Fermi level are averaged over about 0.1 eV, so beside a steep edge they take in its tail.", "The rest of the states lies in shells that aren't named, such as most elements' outer s, or in no orbital, as between the atoms. Most metals' empty p shells aren't projected on, so their neighbours' counts and shares take in part of that weight.", "The remaining notes are on the crystal's structure and ground state.", "r²SCAN puts the magnetic metals Cr, Fe and Co too low in energy beside many of their compounds, so one that has been made can seem unstable, most of all where that element is among its competing phases."], "values": {"filled_shells": {"Zr 4d": {"electrons_per_atom": 3.3, "centre_eV": -3.14, "lower_mark_eV": -8.1, "upper_mark_eV": -0.4}, "Co 3d": {"electrons_per_atom": 8.0, "centre_eV": -1.84, "lower_mark_eV": -4.0, "upper_mark_eV": -0.6}, "Ge 4s": {"electrons_per_atom": 1.4, "centre_eV": -9.37, "lower_mark_eV": -12.1, "upper_mark_eV": -4.5}, "Ge 4p": {"electrons_per_atom": 2.9, "centre_eV": -4.3, "lower_mark_eV": -8.6, "upper_mark_eV": -1.7}}, "states_at_the_fermi_level_per_eV_per_atom": 0.55, "mean_states_per_eV_per_atom_in_ranges_from_the_fermi_level": {"−1.5 to 0 eV": 1.24, "−0.3 to 0 eV": 0.58, "0 to 0.3 eV": 0.42, "0 to 1.5 eV": 0.5}, "shares_at_the_fermi_level_percent": {"Co 3d": 61, "Zr 4d": 16, "Ge 4p": 16, "Ge 4s": 4, "the rest": 4}, "states_at_the_fermi_level_per_eV_per_atom_of_its_element": {"Zr 4d": 1.15, "Co 3d": 0.73, "Ge 4s": 0.043, "Ge 4p": 0.19}}, "structure": {"cell": {"a": 5.035, "b": 7.674, "c": 8.684}, "sites": [["Zr", "2a", 0, 0, 0], ["Co", "4h", 0, 0.2461, 0.5], ["Co", "8k", 0.25, 0.25, 0.25], ["Ge", "4g", 0, 0.3411, 0], ["Ge", "4i", 0, 0, 0.3332], ["Ge", "4j", 0.5, 0, 0.1644]], "relaxed_in": "r²SCAN", "starting_structure": "a calculated one from the Alexandria database"}, "ground_state": {"method": "r²SCAN", "program": "our DFT code", "energy_above_hull_meV_per_atom": 63, "magnetic_order": "none"}, "notes_on_the_results": {"notes": ["Within 1.5 eV of the Fermi level the density of states, per eV and atom and averaged over about 0.1 eV, is highest (2.50) at −0.75 eV. It stays above half of that from −1.03 to −0.48 eV. Within 1.5 eV of the Fermi level it is lowest (0.26) at +1.40 eV."]}, "run_times": {"this_property": ["Our DFT code, r²SCAN single point with density of states (13 atoms, 8×8×8 k-mesh, 15×15×15 k-mesh for the density of states): 54 s on 16 vCPUs (AMD EPYC)."]}}